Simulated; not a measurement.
{"formula": "Ag3Au4Al2", "space_group": "C2/m", "property": "Mössbauer parameters", "of": {"nucleus": "197Au"}, "method": {"name": "r²SCAN", "program": "dft", "known_error": "Those of linear gold(I) were 11 to 38% too small, and those of square-planar gold(III) up to 1.9 mm/s off, most of all where the measured one is near zero."}, "notes": ["Spin–orbit coupling is left out, which can move the gradients at and beside Au. In our tests it moved some heavy elements' by next to nothing, and Bi's in Bi₂Se₃ by over half."], "structure": {"cell": {"a": 9.586, "b": 3.523, "c": 9.447, "beta": 107.18}, "sites": [["Ag", "2a", 0, 0, 0], ["Ag", "4i", 0.3417, 0, 0.4477], ["Au", "4i", 0.0147, 0, 0.3131], ["Au", "4i", 0.3103, 0, 0.1204], ["Al", "4i", 0.3239, 0, 0.7656]], "relaxed_in": "r²SCAN", "starting_structure": "a calculated one from the Alexandria database"}, "values": {"sites": {"Au1": {"isomer_shift_mm_per_s": null, "quadrupole_splitting_mm_per_s": -0.94, "Vzz_1e21_V_per_m2": -8.86, "asymmetry": 0.16, "Vzz_axis": "at 83° to its shortest bond (to Al)"}, "Au2": {"isomer_shift_mm_per_s": null, "quadrupole_splitting_mm_per_s": -1.08, "Vzz_1e21_V_per_m2": -10.1, "asymmetry": 0.25, "Vzz_axis": "at 89° to its shortest bond (to Al)"}}}, "ground_state": {"method": "r²SCAN", "program": "dft", "energy_above_hull_meV_per_atom": 54, "magnetic_order": "none"}, "notes_on_the_results": {"notes": ["The parameters are for atoms at rest. Velocities are for the γ ray of 77.3 keV. The splitting has the sign of eQVzz, for the ground level's tabulated quadrupole moment Q of +547 mb (Stone, IAEA, INDC(NDS)-0833, 2021). A site's number counts its element's sites in the structure's order.", "At Au1 the isomer shift comes out as +2.07 mm/s.", "At Au2 the isomer shift comes out as +1.68 mm/s.", "By Löwdin's projections in the DFT code, Au1's d orbitals hold 9.70 electrons, and dxy + dx²−y² − (dxz + dyz)/2 − dz² is −0.04, with z along the axis of Vzz; Au2's d orbitals hold 9.68 electrons, and dxy + dx²−y² − (dxz + dyz)/2 − dz² is −0.03, with z along the axis of Vzz. These counts move charge from anions to cations, so they compare only between sites with like neighbours, and to about 0.03 electron. A positive imbalance makes Vzz more positive, but uneven p orbitals, which aren't counted, often outweigh it.", "The isomer shift is against a source in Pt, from the density at the nucleus by a straight line that is fitted to the measured shifts of 12 sites. It misses those by nearly a fifth of their range, so the shift isn't given as a value."]}, "run_times": {"this_property": ["r²SCAN single point with electric field gradients (9 atoms, 3,072 k-points): 40 s on 16 vCPUs (Intel Xeon).", "r²SCAN single point with electric field gradients on a coarser k-mesh as a check (9 atoms, 1,296 k-points): 3.6 min on 4 vCPUs (Intel Xeon).", "r²SCAN single point (9 atoms, 675 k-points): 12 s on 16 vCPUs (AMD EPYC).", "Together these used 28 vCPU-minutes."]}}